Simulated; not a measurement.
{"formula": "Ca2LuSe3", "space_group": "P-3m1", "property": "relaxed structure and formation energy", "method": {"name": "r²SCAN", "program": "dft", "known_error": "On compounds other than oxides and halides in our tests, it missed measured formation enthalpies by 0.06 eV per atom and volumes by 1.6% on average. Its competing phases and elements may have used any of our builds. Put on one zero, their energies agreed within 0.13 meV per atom in nine of ten, but about one magnetic run in fifty ended in another state."}, "notes": ["A learned potential took the relaxation's first steps, and DFT finished it. No distortion of lower symmetry was looked for, except any that an order of spins or orbitals brings, so the crystal may be unstable against one.", "The hull is built from a list of measured and predicted phases of these elements, in the same method. Most of those were relaxed by a learned potential and then loosely by DFT, which in a few left the potential's cell as it was.", "The states at the Fermi level are averaged over about 0.1 eV.", "A label such as Se1 counts that element's sites, in the structure's order.", "The formation energy is relative to fcc Ca, hcp Lu (ferromagnetic in r²SCAN, unlike the real metal; the moments lower that metal by about 25 meV per Lu atom) and trigonal Se.", "Our list of phases has no other structure of this formula, so none was compared."], "structure": {"cell": {"a": 4.089, "c": 10.122}, "sites": [["Ca", "2d", "1/3", "2/3", 0.3304], ["Lu", "1a", 0, 0, 0], ["Se", "1b", 0, 0, 0.5], ["Se", "2d", "1/3", "2/3", 0.8435]], "relaxed_in": "r²SCAN", "before_relaxation": {"source": "a calculated one from the Open Quantum Materials Database", "space_group": "P-3m1", "cell": {"a": 4.097, "c": 10.142}, "sites": [["Ca", "2d", "1/3", "2/3", 0.3307], ["Lu", "1a", 0, 0, 0], ["Se", "1b", 0, 0, 0.5], ["Se", "2d", "1/3", "2/3", 0.8434]]}}, "values": {"formation_energy_eV_per_atom": -2.133, "energy_above_hull_meV_per_atom": 18, "cohesive_energy_eV_per_atom": 4.81, "band_gap_eV": 0.0, "states_at_fermi_level_per_eV_per_atom": 0.22, "unenhanced_sommerfeld_coefficient_mJ_per_K2_per_mol_of_atoms": 0.52, "density_g_per_cm3": 5.57, "volume_Å3_per_atom": 24.43, "magnetic_order": "none", "dimensions_of_bonding": 3, "is_polar": false, "nearest_neighbours_Å": {"Lu–Se": 2.84, "Ca–Se": 2.92}, "neighbours": {"Ca": "6 Se (3 at 2.92 and 3 at 2.95 Å) [CaSe₆ octahedron]", "Lu": "6 Se at 2.84 Å [LuSe₆ octahedron]", "Se1": "6 Ca at 2.92 Å", "Se2": "3 Lu at 2.84 Å and 3 Ca at 2.95 Å"}, "lowest_mixture_of_other_formulas": [{"formula": "CaSe", "space_group": "Fm-3m", "share_of_atoms": 0.667, "formation_energy_eV_per_atom": -2.324, "structure_is_from": "the Materials Project"}, {"formula": "Lu5Se6", "space_group": "C2/m", "share_of_atoms": 0.262, "formation_energy_eV_per_atom": -1.969, "structure_is_by_analogy": true}, {"formula": "Lu2Se", "space_group": "P4/nmm", "share_of_atoms": 0.071, "formation_energy_eV_per_atom": -1.207, "structure_is_by_analogy": true}], "energy_above_that_mixture_meV_per_atom": 18}, "notes_on_the_results": {"notes": ["Through its 6 Se, Ca shares edges with 9 Ca and 3 Lu, and corners with 3 Ca (Ca–Se–Ca 180°) and 3 Lu. Through its 6 Se, Lu shares edges with 6 Ca and 6 Lu, and corners with 6 Ca.", "The relaxed crystal is itself among the listed phases, one from OQMD.", "No lower state came from starting with parallel or opposed spins."]}, "run_times": {"relaxation_and_ground_state": ["The learned potential PET-MAD, first guess at the structure, which DFT may not use (6 atoms): 14 s on 4 vCPUs (AMD EPYC).", "r²SCAN single point, 8 runs: from 10 s (6 atoms, 243 k-points, light settings) to 27 s (12 atoms, 144 k-points, spin-polarised, light settings) on 4 vCPUs (Intel Xeon), summing to 2.5 min.", "r²SCAN single point, 2 runs (12 atoms, 144 k-points, spin-polarised, light settings): 11 to 14 s each on 16 vCPUs (Intel Xeon).", "r²SCAN relaxation (6 atoms, 243 k-points, 4 steps): 12 s on 4 vCPUs (Intel Xeon).", "r²SCAN single point with band energies (6 atoms, 400 k-points, bands at 206 k-points): 33 s on 4 vCPUs (Intel Xeon).", "Together these used 21 vCPU-minutes."]}}